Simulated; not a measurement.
{"guest": "Br", "face": "IrAl(110)", "about": "Br in place of Al, from the face inwards. That bears on whether it gathers at the face of a growing film of IrAl, or is buried in it. The face was cut from the crystal with a = 3.01 Å, with Al and Ir outermost.", "method": "Plane-wave PAW DFT in VASP 6.6.1, with its usual datasets at 450 eV. rev-vdW-DF2 made the structures, from the proposals of the learned potential PET-MAD. RPBE, BEEF-vdW and r²SCAN+rVV10 are single points on those, with all lengths scaled to each one's own lattice. The face is an ideal one, in a small cell with no other defect, and energies are electronic unless they say otherwise. The slab is Al24Ir24, 10.8 Å thick with its lowest 16 atoms held, in a cell of 0.51 nm² by 24.1 Å. Its k-mesh is 3×3 for structures and 5×5 for energies, which are extrapolated from a Gaussian smearing of 0.2 eV, and have a dipole correction. The slab's runs have no spin, and each state was tested for a magnet from one start in rev-vdW-DF2. Against rev-vdW-DF2's, lengths are +0.8% in RPBE, +0.5% in BEEF-vdW, -0.5% in r²SCAN+rVV10. The guest is counted from HBr less ½ H2, in the gas, and the atom that it replaces from solid Al, which needn't be in equilibrium with this compound.", "search": "One Al atom was replaced in each of 3 of its planes. At each site, PET-MAD relaxed 32 starts up to 1.5 Å off the site, and DFT the lowest one or two that stayed within 2.4 Å of it and left the other atoms on theirs. Any structure in which whole planes of the film had slid was set aside, even if lower, since these values are for the unfaulted film. The guest may be lower between the atoms, on top of the face, or where a neighbour has filled the site, none of which is sought here, and nor is any barrier.", "known_errors": ["Our check against measurements, mostly quoted ones, had only lone atoms in pure metals, with no halogen and only two on a lattice site. It added the interstitials' zero-point energies. For the deepest H's energy against the enthalpy of solution in the bulk, in 14 cases (H), rev-vdW-DF2 was off by a mean 0.11 eV (24% of their mean size), and by 21% in the changes between them, which met our mark. The first figure is 42% in RPBE, 52% in BEEF-vdW and 23% in r²SCAN+rVV10. For the face's state against the deepest, beside the enthalpy of segregation, in 15 cases (C, S, Si and H), rev-vdW-DF2 was off by a mean 0.29 eV (23% of their mean size), and by 56% in the changes between them, which missed our mark. The first figure is 25% in RPBE, 25% in BEEF-vdW and 30% in r²SCAN+rVV10. Those on a lattice site were off by 0.70 eV (50%) and 0.75 eV (79%), against measurements that we had marked beforehand as weak.", "In random samples, the differences between a case's states and tops moved by a mean 0.01 eV (1% of their mean size) and at most 0.10 eV, in 174 cases, with two more k-points each way in rev-vdW-DF2. Lone atoms' formation energies then moved by a mean 0.01 eV (1% of their mean size) and at most 0.14 eV, in 171 cases. The Bader charges' grid wasn't tested.", "Our DFT code, a second code with its own datasets, differed on the energies between states and tops by a mean 0.02 eV (1% of their mean size) and at most 0.14 eV, in 122 cases, and in r²SCAN+rVV10 by a mean 0.02 eV (1% of their mean size) and at most 0.15 eV, in 122 cases. It didn't repeat the formation energies.", "On lattice sites, a larger slab moved those differences in rev-vdW-DF2 by a mean 0.11 eV (13% of their mean size) and at most 0.53 eV, in 18 cases, and the formation energies by a mean 0.09 eV (5% of their mean size) and at most 0.59 eV, in 20 cases.", "Between the atoms, a larger slab moved those differences in rev-vdW-DF2 by a mean 0.08 eV (4% of their mean size) and at most 0.37 eV, in 9 cases, and the formation energies by a mean 0.05 eV (4% of their mean size) and at most 0.20 eV, in 9 cases.", "With three times the starts, on the same potential, 1 of 119 states and 1 of 15 tops were new or over 0.05 eV lower."], "sites": [{"site_under_the_outermost_atoms_Å": 0.0, "the_guest_lies": "beside or over the vacancy, rather than in it", "formation_energy_eV": {"rev-vdW-DF2": 1.56, "RPBE": 1.92, "BEEF-vdW": 1.53, "r²SCAN+rVV10": 1.62, "range": "0.39 eV, 24% of their mean size", "signs": "agree"}, "energy_over_that_at_4.4_Å_eV": {"rev-vdW-DF2": -5.35, "RPBE": -5.64, "BEEF-vdW": -5.75, "r²SCAN+rVV10": -6.39, "range": "1.04 eV, 18% of their mean size", "signs": "agree"}, "in_rev-vdW-DF2": {"move_off_the_site_Å": 1.67, "height_over_the_clean_face's_outermost_atoms_Å": 1.34, "nearest_neighbours_Å": {"Al": [2.57], "Ir": [2.71, 2.72]}, "bader_charge_e": -0.42, "largest_move_of_a_film_atom_Å": 0.18, "it_and_its_neighbours_Å": "Br 0.00 0.00 1.34; Al -1.71 1.21 -0.15; Ir -1.60 -1.50 -0.27; Ir 0.88 2.01 -0.27"}}, {"site_under_the_outermost_atoms_Å": 2.2, "the_guest_lies": "in the site", "formation_energy_eV": {"rev-vdW-DF2": 6.0, "RPBE": 6.69, "BEEF-vdW": 6.42, "r²SCAN+rVV10": 6.89, "range": "0.89 eV, 14% of their mean size", "signs": "agree"}, "energy_over_that_at_4.4_Å_eV": {"rev-vdW-DF2": -0.9, "RPBE": -0.87, "BEEF-vdW": -0.86, "r²SCAN+rVV10": -1.12, "range": "0.26 eV, 28% of their mean size", "signs": "agree"}, "in_rev-vdW-DF2": {"move_off_the_site_Å": 0.33, "height_over_the_clean_face's_outermost_atoms_Å": -1.91, "nearest_neighbours_Å": {"Ir": [2.41, 2.41, 2.66, 2.66, 2.67, 2.67]}, "bader_charge_e": -0.02, "largest_move_of_a_film_atom_Å": 0.18, "it_and_its_neighbours_Å": "Br 0.00 0.00 -1.91; Ir 1.34 -0.94 -0.15; Ir -1.33 0.95 -0.15; Ir -2.48 -0.86 -2.31; Ir 0.02 -2.63 -2.31; Ir -0.01 2.64 -2.31; Ir 2.49 0.87 -2.31"}}, {"site_under_the_outermost_atoms_Å": 4.4, "the_guest_lies": "in the site", "formation_energy_eV": {"rev-vdW-DF2": 6.9, "RPBE": 7.56, "BEEF-vdW": 7.28, "r²SCAN+rVV10": 8.01, "range": "1.11 eV, 15% of their mean size", "signs": "agree"}, "in_rev-vdW-DF2": {"move_off_the_site_Å": 0.14, "height_over_the_clean_face's_outermost_atoms_Å": -4.25, "nearest_neighbours_Å": {"Ir": [2.52, 2.53, 2.66, 2.66, 2.66, 2.66, 2.78, 2.78], "Al": [3.03, 3.03, 3.03, 3.03]}, "bader_charge_e": -0.01, "largest_move_of_a_film_atom_Å": 0.13, "it_and_its_neighbours_Å": "Br 0.00 0.00 -4.25; Ir 1.25 -0.89 -2.25; Ir -1.26 0.88 -2.25; Ir 0.01 2.65 -4.38; Ir 2.50 0.89 -4.38; Ir -2.50 -0.89 -4.38; Ir -0.01 -2.66 -4.38; Ir -1.26 0.89 -6.56; Ir 1.26 -0.89 -6.56; Al 1.25 1.77 -2.13; Al -2.47 1.75 -4.36; Al 2.47 -1.75 -4.36; Al -1.25 -1.77 -2.13"}}], "run_times": ["rev-vdW-DF2 single points on a crystal at several volumes in VASP, 2 runs (1 to 2 atoms): 364 to 395 s each on 16 vCPUs (AMD EPYC).", "RPBE single points on a crystal at several volumes in VASP, 2 runs (1 to 2 atoms): 19 to 24 s each on 16 vCPUs (AMD EPYC).", "BEEF-vdW single points on a crystal at several volumes in VASP, 2 runs (1 to 2 atoms): 347 to 438 s each on 16 vCPUs (AMD EPYC).", "r²SCAN+rVV10 single points on a crystal at several volumes in VASP, 2 runs (1 to 2 atoms): 100 to 107 s each on 16 vCPUs (AMD EPYC).", "a search with the learned potential PET-MAD, 4 runs (48 atoms): 40 to 51 s each on 16 vCPUs (AMD EPYC, Intel Xeon).", "rev-vdW-DF2 relaxation of a slab in VASP, with the learned potential PET-MAD choosing the steps, 6 runs (48 atoms): 242 to 588 s each on 16 vCPUs (AMD EPYC).", "rev-vdW-DF2 single point on a slab in VASP, with Bader's charges by critic2, 4 runs (48 atoms): 313 to 393 s each on 16 vCPUs (AMD EPYC).", "RPBE, BEEF-vdW and r²SCAN+rVV10 single points on a slab in VASP, 4 runs (48 atoms): 1,218 to 1,588 s each on 16 vCPUs (AMD EPYC, Intel Xeon).", "rev-vdW-DF2 test for spin in VASP, 4 runs (48 atoms): 589 to 1,026 s each on 16 vCPUs (AMD EPYC, Intel Xeon).", "rev-vdW-DF2 relaxation of a molecule, and its single points in four functionals, in VASP, 2 runs (2 atoms): 132 to 145 s each on 16 vCPUs (AMD EPYC)."]}